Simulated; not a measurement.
{"series": "Exchange of hydroxide, oxide or water for C₂H₅NO₂, to give Si(IV) with n × glycinate, at a net charge of 0", "what_changes": "the number of ligands, n", "about": "These values are gathered from the members' own records, and the series may have further members that aren't given here. A pair of members is compared in the methods that have both. The methods disagree on it if two put it in opposite orders, each by more than any stated margin, and it's otherwise too close to tell if one is within that margin. Signs are counted likewise. A percentage is null where the mean size is within the margin. Agreement between methods doesn't show that they're right.", "quantities": [{"quantity": "log₁₀ K of exchange, with 12 outer waters", "methods_and_checks": ["Single points in def2-TZVPD and SMD water, with any CCSD(T) in a local approximation (DLPNO) and near its basis limit, on B3LYP-D4's structures and vibrations of the lowest forms that a learned potential proposed, at 25 °C. Any CCSD(T) has ωB97M-V's outer waters. All methods share their arrangements, which scatter by about 6 kJ/mol a solute, so small differences between members may be chance. We found too few measured constants of this sort to check it. As a rough guide, this is the check of our binding constants. Against 553 binding constants that were measured, or follow from measured constants, ωB97M-V's values with 12 outer waters were 2.5 powers of ten off on average (50% of their mean size), with a mean error of +1.8."], "members": [{"member": "n = 1", "note": "[Si(OH)₄] + C₂H₅NO₂ ⇌ [Si(C₂H₄NO₂)(OH)₃] + H₂O.", "ωB97M-V": -7.5, "PBE0-D3(BJ)": -9.6, "r²SCAN-D4": -9.6, "CCSD(T)": -7.5}, {"member": "n = 2", "note": "[Si(C₂H₄NO₂)(OH)₃] + C₂H₅NO₂ ⇌ [Si(C₂H₄NO₂)₂(OH)₂] + H₂O.", "ωB97M-V": 1.2, "PBE0-D3(BJ)": 1.0, "r²SCAN-D4": -0.5, "CCSD(T)": 0.9}], "agreement": {"margin": 0.5, "all methods": {"on_each_member's_sign": {"agree": 1, "disagree": 0, "too_close_to_tell": 1}, "on_each_pair's_order": {"agree": 1, "disagree": 0}}, "PBE0-D3(BJ) against ωB97M-V": {"on_each_member's_sign": {"agree": 2, "disagree": 0}, "on_each_pair's_order": {"agree": 1, "disagree": 0}, "mean_difference": -1.15, "mean_absolute_difference_as_percent_of_the_mean_size": 26.4, "mean_absolute_difference_in_changes_between_members_as_percent_of_their_mean_size": 21.8}, "r²SCAN-D4 against ωB97M-V": {"on_each_member's_sign": {"agree": 1, "disagree": 0, "too_close_to_tell": 1}, "on_each_pair's_order": {"agree": 1, "disagree": 0}, "mean_difference": -1.9, "mean_absolute_difference_as_percent_of_the_mean_size": 43.7, "mean_absolute_difference_in_changes_between_members_as_percent_of_their_mean_size": 4.6}, "CCSD(T) against ωB97M-V": {"on_each_member's_sign": {"agree": 2, "disagree": 0}, "on_each_pair's_order": {"agree": 1, "disagree": 0}, "mean_difference": -0.15, "mean_absolute_difference_as_percent_of_the_mean_size": 3.4, "mean_absolute_difference_in_changes_between_members_as_percent_of_their_mean_size": 3.4}}}, {"quantity": "log₁₀ K of exchange, with no outer waters", "methods_and_checks": ["Single points in def2-TZVPD and SMD water, with any CCSD(T) in a local approximation (DLPNO) and near its basis limit, on B3LYP-D4's structures and vibrations of the lowest forms that a learned potential proposed, at 25 °C. Each species' form was chosen by ωB97M-V, allowing for outer waters, and so needn't be its lowest without them, or in another method. We found too few measured constants of this sort to check it. As a rough guide, this is the check of our binding constants. Against 553 binding constants that were measured, or follow from measured constants, ωB97M-V's values with no outer waters were 9.3 powers of ten off on average (185% of their mean size), with a mean error of +9.3."], "members": [{"member": "n = 1", "note": "[Si(OH)₄] + C₂H₅NO₂ ⇌ [Si(C₂H₄NO₂)(OH)₃] + H₂O.", "ωB97M-V": -4.8, "PBE0-D3(BJ)": -5.0, "r²SCAN-D4": -5.9, "LC-ωPBE-D3(BJ)": -4.4, "CCSD(T)": -4.8}, {"member": "n = 2", "note": "[Si(C₂H₄NO₂)(OH)₃] + C₂H₅NO₂ ⇌ [Si(C₂H₄NO₂)₂(OH)₂] + H₂O.", "ωB97M-V": 1.5, "PBE0-D3(BJ)": 1.2, "r²SCAN-D4": 0.4, "LC-ωPBE-D3(BJ)": 2.4, "CCSD(T)": 1.2}], "agreement": {"margin": 0.5, "all methods": {"on_each_member's_sign": {"agree": 1, "disagree": 0, "too_close_to_tell": 1}, "on_each_pair's_order": {"agree": 1, "disagree": 0}}, "PBE0-D3(BJ) against ωB97M-V": {"on_each_member's_sign": {"agree": 2, "disagree": 0}, "on_each_pair's_order": {"agree": 1, "disagree": 0}, "mean_difference": -0.25, "mean_absolute_difference_as_percent_of_the_mean_size": 7.9, "mean_absolute_difference_in_changes_between_members_as_percent_of_their_mean_size": 1.6}, "r²SCAN-D4 against ωB97M-V": {"on_each_member's_sign": {"agree": 1, "disagree": 0, "too_close_to_tell": 1}, "on_each_pair's_order": {"agree": 1, "disagree": 0}, "mean_difference": -1.1, "mean_absolute_difference_as_percent_of_the_mean_size": 34.9, "mean_absolute_difference_in_changes_between_members_as_percent_of_their_mean_size": 0.0}, "LC-ωPBE-D3(BJ) against ωB97M-V": {"on_each_member's_sign": {"agree": 2, "disagree": 0}, "on_each_pair's_order": {"agree": 1, "disagree": 0}, "mean_difference": 0.65, "mean_absolute_difference_as_percent_of_the_mean_size": 20.6, "mean_absolute_difference_in_changes_between_members_as_percent_of_their_mean_size": 7.9}, "CCSD(T) against ωB97M-V": {"on_each_member's_sign": {"agree": 2, "disagree": 0}, "on_each_pair's_order": {"agree": 1, "disagree": 0}, "mean_difference": -0.15, "mean_absolute_difference_as_percent_of_the_mean_size": 4.8, "mean_absolute_difference_in_changes_between_members_as_percent_of_their_mean_size": 4.8}}}, {"quantity": "the product's shortest bond from the centre to that ligand, in Å", "methods_and_checks": ["B3LYP-D4 in C-PCM water, with no outer waters. Each species' form was chosen by ωB97M-V, allowing for outer waters, and so needn't be its lowest without them, or in another method."], "members": [{"member": "n = 1", "note": "In [Si(C₂H₄NO₂)(OH)₃].", "B3LYP-D4": 1.748}, {"member": "n = 2", "note": "In [Si(C₂H₄NO₂)₂(OH)₂].", "B3LYP-D4": 1.829}]}]}